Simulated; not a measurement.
{"material": "amorphous Si₇₄Te₂₆ oxide", "nominal_atomic_percent": {"O": 66.67, "Si": 24.67, "Te": 8.67}, "how_its_cells_were_made": "The learned potential PET-MAD-S 1.6 cooled 6 melts of about 102 atoms (starting temperature 4000 to 4400 K) at 89 to 96 K/ps, with its pressure corrected to DFT's, to 45% of their starting temperature, and then to 300 K in a few ps. VASP, in r²SCAN+rVV10 without spin, then relaxed each glass's atoms and volume at 0 K. Springs kept the hot anions from pairing. So fast a quench leaves more disorder than a real glass has, and the composition may really crystallise or unmix.", "cells": 6, "density": {"method": "The volume that VASP's r²SCAN+rVV10 gave after the learned potential's quench.", "known_error": "It was 4% from the measured density (root mean square) in 45 oxide glasses and dense films.", "g_per_cm3": 3.27}, "thermal_conductivity": {"method": "Calculated by the harmonic theory of Allen and Feldman, in r²SCAN+rVV10 without spin, by our plane-wave PAW DFT code. That relaxed each cell's atoms again at its volume, to 0.003 eV/Å, and found its force constants by perturbation theory, at 500 eV and Γ. They were interpolated to 4×4×4 wavevectors, with the long-ranged forces of the Born charges. A mode's diffusivity sums its couplings to the others by the heat flux, and we gave that sum's delta function a Gaussian's standard deviation of 1.3 to 1.4 meV, which is four spacings of the lower half of the modes. The modes have Bose–Einstein statistics, and the structure is frozen at every temperature. Anharmonicity, the long free paths of sound waves, any electrons' heat and a film's interfaces are left out.", "known_error": "It usually reads low, and it failed its check on films. For about 55 bulk oxide glasses at room temperature, it gave a median 0.8 of the measured value, and 0.65 to 1.1 for eight in ten. About a quarter of those were measured as diffusivities, which we multiplied by our own heat capacities. For 19 oxide and nitride films the median was 0.8 too, but that range was 0.5 to 1.6, and it predicted the changes between one laboratory's films no better than assuming none. In–Zn and In–Ga–Zn oxides read 0.45 to 0.75, and no oxide of Hf or Zr could be checked. Other temperatures are nearly unchecked, and the cold values can be much lower still, as Si₃N₄'s was at 100 K.", "numerical_tests": "In tests on three to fourteen oxide cells each, other k-points, a higher cutoff or HSE06 moved the value at 300 K by under 2%. Twice the atoms moved Al₂O₃'s by 2%, and SiO₂'s by −1 ± 8%. VASP's force constants, with our own sum, agreed within 3% in two cells.", "at_300_k_w_per_m_k": 0.726, "its_standard_error_over_the_cells": 0.03, "by_cell_at_300_k_w_per_m_k": {"1": 0.695, "2": 0.775, "3": 0.601, "4": 0.731, "5": 0.778, "6": 0.774}, "thermal_diffusivity_at_300_k_mm2_per_s": 0.399, "by_temperature_w_per_m_k": {"100 K": 0.387, "150 K": 0.52, "200 K": 0.611, "250 K": 0.676, "300 K": 0.726, "400 K": 0.794, "500 K": 0.836, "600 K": 0.864}}, "minimum_thermal_conductivity": {"method": "Cahill and Pohl's formula, for comparison, with the speeds of sound from Voigt's averages of VASP's r²SCAN+rVV10 elastic constants. For those a learned potential proposed how the ions follow a strain.", "known_error": "For about 75 oxides and nitrides, the value at 300 K was a median 1.0 times the measured one, and 0.7 to 1.6 for eight in ten. Such cells' Young's moduli average about a fifth under the measured ones, so the speeds are probably a tenth low.", "longitudinal_and_transverse_speeds_km_per_s": [4.6, 2.73], "at_300_k_w_per_m_k": 0.86, "at_high_temperature_w_per_m_k": 0.94}, "thermodynamics": {"method": "Our harmonic sums over the same r²SCAN+rVV10 modes of our DFT code, at constant volume.", "known_error": "They weren't checked against measurements. They leave out anharmonicity, expansion, the glass transition and the configurational entropy.", "heat_capacity_j_per_g_k": {"100 K": 0.223, "150 K": 0.333, "200 K": 0.422, "250 K": 0.496, "300 K": 0.556, "400 K": 0.646, "500 K": 0.706, "600 K": 0.746}, "vibrational_entropy_at_300_k_j_per_k_and_mole_of_atoms": 16.7, "zero_point_energy_mev_per_atom": 93.5}, "vibrations": {"method": "Our sums over the same harmonic r²SCAN+rVV10 modes and Allen–Feldman diffusivities of our DFT code, with the cells pooled. A participation ratio is 1 where all atoms share a mode's energy equally.", "known_error": "They weren't checked against measurements. In four cells of various glasses, VASP's wavenumbers agreed within about 5 cm⁻¹ (root mean square). So small a cell describes the lowest band poorly, and overstates a localised mode's participation ratio.", "columns": ["per cent of the modes", "their mean diffusivity in mm²/s", "per cent of the conductivity at 300 K", "their mean participation ratio at Γ", "per cent of the infrared intensity at Γ, by the Born charges of every cell"], "by_wavenumber_per_cm": {"0 to 100": [8.9, 0.66, 22.7, 0.29, 0.3], "100 to 200": [13.4, 0.542, 27.3, 0.42, 1.5], "200 to 300": [13.0, 0.422, 19.1, 0.41, 3.3], "300 to 400": [13.2, 0.337, 13.9, 0.42, 6.3], "400 to 500": [10.9, 0.267, 8.0, 0.4, 9.7], "500 to 600": [6.3, 0.164, 2.4, 0.25, 4.3], "600 to 700": [4.8, 0.207, 1.8, 0.25, 4.8], "700 to 800": [6.1, 0.23, 2.1, 0.22, 6.0], "800 to 900": [4.8, 0.122, 0.7, 0.15, 8.5], "900 to 1000": [5.1, 0.129, 0.6, 0.11, 19.9], "1000 to 1100": [6.8, 0.191, 0.8, 0.18, 23.9], "1100 to 1200": [5.5, 0.229, 0.6, 0.14, 9.3], "1200 to 1300": [1.2, 0.114, 0.1, 0.05, 2.1]}}, "dielectric_response": {"method": "Perturbation theory in r²SCAN+rVV10 by our DFT code, on a shifted 2×2×2 mesh, with the ions' part from the harmonic modes at Γ. One soft mode can dominate that part in a cell, so these are medians over every cell.", "known_error": "These weren't themselves checked against measurements. In 356 oxide cells both constants were a median 2% above those of a method in VASP, whose static constant erred by about 25% against measured oxides. That one was 1.6 to 1.8 times too high for five of nine films with much La or Zr, and only 0.4 to 0.6 of the four highest measured constants, those of Nb₂O₅, SrTa₂O₆, LaLuO₃ and a bismuth borate.", "electronic_dielectric_constant": 2.76, "static_dielectric_constant": 7.03, "mean_born_charges_e": {"O": -1.78, "Si": 3.45, "Te": 3.83}}, "run_times": ["r²SCAN+rVV10 relaxation, perturbation theory with a field and Allen–Feldman sums in our DFT code, 6 runs (99 to 102 atoms): 516 to 602 s each on 16 vCPUs (AMD EPYC)."]}